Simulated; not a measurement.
{"formula": "Fe6ZnGe6", "space_group": "P6/mmm", "property": "magnetic ground state among collinear orders", "method": {"name": "r²SCAN", "program": "dft", "known_error": "On metals of V to Ni other than oxides and halides in our tests, it told rightly whether a magnet has a net moment or is an antiferromagnet in 82 of 96, made strong magnets' net moments 14% too large on average, and gave moments to 13 of 22 that have no magnetic order. Its competing phases and elements may have used any of our builds. Put on one zero, their energies agreed within 0.13 meV per atom in nine of ten, but about one magnetic run in fifty ended in another state."}, "notes": ["The moments are spins alone, and a site's is that within a sphere whose radius is about 0.4 of its atom's shortest bond.", "r²SCAN puts the magnetic metals Cr, Fe and Co too low in energy beside many of their compounds, so one that has been made can seem unstable, most of all where that element is among its competing phases.", "Plain r²SCAN's moments in the antiferromagnetic metals that we tested were about right where the measured ones are large, but 1 to 2 μB too high where those are about 2 μB or less. Plain r²SCAN also gives moments, small or large, to many metals that have no magnetic order."], "caution": "Some of these results are doubtful; see the notes after them.", "values": {"magnetic_order": "antiferromagnetic", "kind_of_order_is_decided_in_this_method": true, "net_moment_μB_per_formula_unit": 0.0, "site_moments_μB": {"Fe": [2.51, -2.51]}, "list_of_orders": [{"order": "the ground state's order (spins opposed in none of the Fe–Fe pairs at 2.53 Å and all at 4.06 Å)", "energy_meV_per_magnetic_atom": -37}, {"order": "spins opposed in none of the Fe–Fe pairs at 2.53 Å and half at 4.06 Å", "energy_meV_per_magnetic_atom": -5.3}, {"order": "parallel spins", "energy_meV_per_magnetic_atom": 0}, {"order": "spins opposed in 1/3 of the Fe–Fe pairs at 2.53 Å and 2/3 at 4.06 Å", "energy_meV_per_magnetic_atom": 81}]}, "structure": {"cell": {"a": 5.078, "c": 8.081}, "sites": [["Fe", "6i", 0.5, 0, 0.2497], ["Zn", "1a", 0, 0, 0], ["Ge", "2c", "1/3", "2/3", 0], ["Ge", "2d", "1/3", "2/3", 0.5], ["Ge", "2e", 0, 0, 0.3266]], "relaxed_in": "r²SCAN", "starting_structure": "a guess, made by putting other elements into another crystal's structure, and relaxing or resizing it with learned potentials"}, "ground_state": {"method": "r²SCAN", "program": "dft", "energy_above_hull_meV_per_atom": 96}, "notes_on_the_results": {"notes": ["By their coarse meshes of k-points, the list's energies can be several meV off.", "Spins are parallel out to 2.54 Å, and opposed in all of the Fe–Fe pairs at 4.04 Å and in none at 4.40 Å. The spins form alternating (001) layers, 4.0 Å apart.", "This is the lowest state found from 14 collinear starts. The list's distances and energies, per Fe, are from rougher runs with fewer k-points, on the structure relaxed from parallel spins. With the two compared states relaxed and with the full k-points, this state lies 41 meV per Fe below parallel spins. The list leaves out further states, from +9.6 up."]}}